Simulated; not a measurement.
{"title": "HF breaking the last Ge–Si back bond of (*Si)GeBr₃, with H₂O as the proton's relay, on Si(111), with one H on each top Si atom", "sort": "cleavage of the last back bond", "process": "chemical etching, by neutral molecules or atoms in a vacuum, with no ions, light or solvent", "equation": "(*Si)GeBr₃ + HF(g) + H₂O(g) → *SiH + GeBr₃F(g) + H₂O(g)", "notation": "A star marks an atom that is bound to the rest of the solid, a dot a dangling bond, and (g) one molecule or atom in the gas.", "surface": "Si(111), with one H on each top Si atom. In place of one H, a further Ge atom with Br, Br and Br was bound to the surface.", "molecules": ["HF, hydrogen fluoride", "H₂O, water"], "series": [{"series": "A molecule breaks one of a surface atom's bonds (the etchant: HF; the surface: Si(111), with one H on each top Si atom; the site: 1; the bond: to *Si (a back bond); the atom's end groups: Br₃; the atom's bonds to the solid: 1; the added atom: Ge)", "what_changes": "the proton's relay", "here": "H₂O"}, {"series": "A molecule breaks one of a surface atom's bonds (the etchant: HF; the proton's relay: H₂O; the surface: Si(111), with one H on each top Si atom; the site: 1; the bond: to *Si (a back bond); the atom's bonds to the solid: 1; the added atom: Ge)", "what_changes": "the atom's end groups", "here": "Br₃"}], "method": {"slab": "The slab was cut from the bulk crystal, with 3 bilayers and an H-capped back. The lowest bilayer and its H are held. For this record DFT relaxed all but the 27 held atoms of the slab's 75 (GeSi₅₄H₁₇Br₃), in a periodic cell of 11.53 by 11.53 Å at 120° (1.15 nm²) that is 27.5 Å high. The cell's sides and the held atoms' places were set beforehand, with our DFT code, another plane-wave PAW code.", "dft": "Plane-wave PAW DFT in VASP 6.6.1, with a cutoff of 500 eV, a 2×2 mesh of k-points shifted from Γ by 0.5 and 0.5 of a step, Gaussian smearing of 0.01 eV and a dipole correction. Each gas is one molecule in a box, at the same cutoff. The PAW datasets are VASP's Br_GW, F_GW_new, Ge_d, H_GW, O_GW_new and Si, whose projectors are applied in real space on slabs. Structures were converged on r²SCAN+rVV10's own forces, to 0.03 eV/Å unless a doubt says otherwise, by our optimiser, in which a learned potential only chooses the next point. Each energy is then a single point from a fresh start, with its total moment held at a whole number. Where a closed shell on a slab had orbitals that polarise easily, or a narrow gap, a start with opposed moments was tried too, and a triplet if that won, if the gap was narrow or, in r²SCAN+rVV10, if one atom had filled and empty levels close together. A molecule with a small gap was tried at other total moments. Other methods began from r²SCAN+rVV10's moments, and on a slab kept an open shell's total. The lowest state is given, and that search can miss a lower one. The values in HSE06-D3(BJ), rev-vdW-DF2 and RPBE are such single points on r²SCAN+rVV10's structures, and not those methods' own minima or saddles. RPBE has no dispersion term, so can put a state that dispersion binds, as it does a large adsorbed molecule, far too high. Short launches in RPBE start each run, seed its spins, and print the charges of r²SCAN+rVV10's orbitals, which they then hold still. Their energies and forces, of which VASP can warn, aren't used. HSE06's exact exchange is on VASP's coarser grid (PRECFOCK = Fast), which by an estimate puts about 1% of such cases off by 0.02 to 0.05 eV, or over 10% of a small value.", "search": "Paths were searched with the potential PET-MAD (PET-MAD-S 1.6, learned from r²SCAN without spin), with D3(BJ) added. From 1 choice of reacting atoms it relaxed 179 poses with the bonds half made, tried to climb from 26 of them to saddles, and drove the bonds from 16 other starts, and found 26 paths, repeats included. 4 of the lowest paths were then tried in DFT. The record gives one that runs downhill from the gas if there is one, and otherwise the lowest, preferring those without side reactions. Each saddle has a negative curvature in DFT, and was followed down on both sides. A lower path, or another reaction altogether, may exist. Any barrier between the gas and the path's start wasn't searched for in DFT. Beside those counts, a second search from 40 new starts, with another learned potential, offered DFT two further paths. The path that is given came from it. The lowest product was also sought by a second search, from new starts.", "clusters": "A value “on a cluster” is the slab's in HSE06-D3(BJ), plus the named method's less HSE06-D3(BJ)'s on H12Br3FGeOSi4, which is cut from each structure around the reacting atoms, with H on its 9 cut bonds. A gas is its own cluster. Those runs are PySCF's, all-electron and scalar-relativistic (X2C), with density fitting and no counterpoise correction. The functionals are in x2c-TZVPPall with added diffuse functions, and the VV10 and rVV10 terms are evaluated on densities that were converged without them. Whatever the cluster leaves out, such as most of a molecule's binding by dispersion, stays the hybrid's. As a test of the cut, the change from r²SCAN+rVV10 to HSE06-D3(BJ) in the barrier differs by 0.04 eV between cluster and slab, or 2% of that value. In six steps of deposition, ωB97M-V's values on a cluster lay a mean 0.07 eV (6%) from its values on the whole slab in our DFT code, mostly binding more, and 0.19 eV (25%) for one adsorption.", "zero_point_terms": "They are harmonic, from the vibrations of 13 atoms at and around the reacting bonds, with all the others held. DFT's are from central differences of 0.03 Å, which soften the turning of an X–H, so that a free H₂'s or HF's reads up to about 200i cm⁻¹. "}, "known_errors": ["Where 17 saddles from the same search were set against experiments, mostly for small molecules on silicon and metals, r²SCAN+rVV10's energy from the gas was off by 0.38 eV on average (70% of their mean size), and too low in 16. Against seven measured activation energies of eliminations from silanes, halodisilanes and germanes in the gas, r²SCAN+rVV10 with zero-point terms was off by 0.18 eV on average (8%), and missed our mark on the changes between like reactions (0.28 eV off, or about 100% of their mean size). On those molecules ωB97M-V (7%) and CCSD(T) (5%) met our marks. The highest step of one atom's removal didn't predict the measured activation energies of eight whole etches of Si and SiO₂, and missed our mark. Three of those, all by halogens or their atoms, had a stage for which no path to a stable product was found, and the other five were off by 0.8 eV on average (about 80%). These checks, and any counts of repeated searches, are from calculations in our DFT code, another code. The quickest 26 of 28 steps that were searched afresh in both codes had the same sort of outcome, though in one a search found only a part of the path. Their r²SCAN+rVV10 barriers and other energies differed by a mean 0.018 eV (under 2%), and by at most 0.05 eV but for two reaction energies (0.13 and 0.28 eV), whose searches probably found different products. The other 2 weren't compared.", "In a random 44 steps with a whole barrier, a harder search from another seed moved that by a mean 0.04 eV (3%), and lowered no highest saddle by over 0.05 eV, but in two it found only a barrier 0.3 or 0.5 eV (5 or 48%) higher. Of eight with a partial or stray path, it lowered one by 1.05 eV (75% of those barriers' mean). Of 11 with no barrier, it gave a saddle in one. ", "Energies are electronic ones, extrapolated to no smearing, with no zero-point, thermal or entropy terms and no spin–orbit coupling. They hold for this slab and coverage, and the slab's size wasn't varied for this case."], "reacting_bonds": {"mechanism_searched": "The reacting Ge atom gains F, and the Si atom from which it parts gains H. The proton goes by way of H₂O, which takes it and gives up one of its own.", "site_and_mechanism": "by a relay", "bonds_to_form": ["Ge72–F76", "O78–H77", "Si46–H79"], "bonds_to_break": ["F76–H77", "O78–H79", "Ge72–Si46"]}, "outcome": "One saddle was found on the path.", "values": [{"quantity": "barrier", "definition": "The energy of the saddle less that of the adsorbed complex. The path itself starts 0.24 eV above the latter, and no barrier between those two was calculated.", "eV": {"r²SCAN+rVV10": 2.65, "HSE06-D3(BJ)": 3.05, "rev-vdW-DF2": 2.6, "RPBE": 2.91, "ωB97M-V on a cluster": 3.13}, "agreement": "The slab's 3 methods with dispersion span 0.45 eV, or 17% of r²SCAN+rVV10's value.", "zero_point_term_to_add_eV": {"r²SCAN+rVV10": -0.12}}, {"quantity": "saddle's energy from the gas", "definition": "The energy of the saddle less that of the reactants apart. It's negative where the saddle lies below the gas's level.", "eV": {"r²SCAN+rVV10": 1.79, "HSE06-D3(BJ)": 2.26, "rev-vdW-DF2": 1.8, "RPBE": 2.6, "ωB97M-V on a cluster": 2.39}, "agreement": "The slab's 3 methods with dispersion agree on the sign, and span 0.47 eV, or 26% of r²SCAN+rVV10's value. RPBE, without dispersion, has the same sign as r²SCAN+rVV10.", "zero_point_term_to_add_eV": {"r²SCAN+rVV10": 0.03}}, {"quantity": "reverse barrier", "definition": "The energy of the saddle less that of the path's end.", "eV": {"r²SCAN+rVV10": 2.05, "HSE06-D3(BJ)": 2.2, "rev-vdW-DF2": 1.9, "RPBE": 2.76, "ωB97M-V on a cluster": 2.55}, "agreement": "The slab's 3 methods with dispersion span 0.30 eV, or 15% of r²SCAN+rVV10's value.", "zero_point_term_to_add_eV": {"r²SCAN+rVV10": -0.02}}, {"quantity": "adsorption energy", "definition": "The energy of the adsorbed complex less that of the reactants apart. It's negative where the gas binds, before it reacts. Only places near the reacting sites were searched.", "eV": {"r²SCAN+rVV10": -0.86, "HSE06-D3(BJ)": -0.79, "rev-vdW-DF2": -0.8, "RPBE": -0.31, "ωB97M-V on a cluster": -0.74}, "agreement": "The slab's 3 methods with dispersion agree on the sign, and span 0.07 eV, or 8% of r²SCAN+rVV10's value. RPBE, without dispersion, has the same sign as r²SCAN+rVV10.", "zero_point_term_to_add_eV": {"r²SCAN+rVV10": 0.15}}, {"quantity": "reaction energy", "definition": "The energy of the products apart less that of the reactants apart. It's negative where the step releases energy. The surface after was relaxed from this path's end, and may not be in its lowest form.", "eV": {"r²SCAN+rVV10": 0.27, "HSE06-D3(BJ)": 0.72, "rev-vdW-DF2": 0.43, "RPBE": -0.35, "ωB97M-V on a cluster": 0.47}, "agreement": "The slab's 3 methods with dispersion agree on the sign, and span 0.45 eV, or 167% of r²SCAN+rVV10's value. RPBE, without dispersion, has the opposite sign to r²SCAN+rVV10.", "zero_point_term_to_add_eV": {"r²SCAN+rVV10": 0.01}}, {"quantity": "reaction energy before anything leaves", "definition": "The energy of the path's end less that of the reactants apart.", "eV": {"r²SCAN+rVV10": -0.26, "HSE06-D3(BJ)": 0.05, "rev-vdW-DF2": -0.1, "RPBE": -0.16, "ωB97M-V on a cluster": -0.16}, "agreement": "The slab's 3 methods with dispersion disagree on the sign, and span 0.31 eV, or 119% of r²SCAN+rVV10's value. RPBE, without dispersion, has the same sign as r²SCAN+rVV10.", "zero_point_term_to_add_eV": {"r²SCAN+rVV10": 0.05}}, {"quantity": "desorption energy of what leaves", "definition": "The energy of the products apart less that of the path's end. It includes the surface's relaxation afterwards, and no barrier to it was searched for.", "eV": {"r²SCAN+rVV10": 0.53, "HSE06-D3(BJ)": 0.66, "rev-vdW-DF2": 0.53, "RPBE": -0.19, "ωB97M-V on a cluster": 0.63}, "agreement": "The slab's 3 methods with dispersion agree on the sign, and span 0.13 eV, or 25% of r²SCAN+rVV10's value. RPBE, without dispersion, has the opposite sign to r²SCAN+rVV10.", "zero_point_term_to_add_eV": {"r²SCAN+rVV10": -0.04}}], "rate_constants": {"about": "log₁₀ of rates in s⁻¹ over one saddle at one site, by harmonic transition-state theory. Each takes its method's energies, and r²SCAN+rVV10's quantum vibrations of the atoms that the zero-point terms cover, with those under 50 cm⁻¹ raised to that. The spread is that of the methods with dispersion. It isn't the whole error, since tunnelling, other paths, anharmonic motion and the other atoms' entropy are left out. None is given where a barrier is too low for the theory, or from a molecule that the method binds by under 3kT. They haven't been checked against measurements, and aren't rates of growth or etching.", "tables": [{"of": "From the adsorbed complex over the saddle. The molecule can desorb instead, so this doesn't rank gases by how readily they react.", "rates": [{"celsius": 25, "log10_per_second": {"r²SCAN+rVV10": -31.6, "HSE06-D3(BJ)": -38.4, "rev-vdW-DF2": -30.8, "RPBE": -36.1, "ωB97M-V on a cluster": -39.8}, "spread_in_decades": 9.0}, {"celsius": 250, "log10_per_second": {"r²SCAN+rVV10": -13.4, "HSE06-D3(BJ)": -17.3, "rev-vdW-DF2": -13.0, "RPBE": -16.0, "ωB97M-V on a cluster": -18.1}, "spread_in_decades": 5.1}, {"celsius": 600, "log10_per_second": {"r²SCAN+rVV10": -3.7, "HSE06-D3(BJ)": -6.0, "rev-vdW-DF2": -3.5, "RPBE": null, "ωB97M-V on a cluster": -6.5}, "spread_in_decades": 3.0}]}, {"of": "Backwards from the path's end over the saddle. The molecule can desorb instead, so this doesn't rank gases by how readily they react.", "rates": [{"celsius": 25, "log10_per_second": {"r²SCAN+rVV10": -23.6, "HSE06-D3(BJ)": -26.2, "rev-vdW-DF2": -21.0, "RPBE": null, "ωB97M-V on a cluster": -32.1}, "spread_in_decades": 11.1}, {"celsius": 250, "log10_per_second": {"r²SCAN+rVV10": -9.2, "HSE06-D3(BJ)": -10.7, "rev-vdW-DF2": -7.7, "RPBE": null, "ωB97M-V on a cluster": -14.0}, "spread_in_decades": 6.3}, {"celsius": 600, "log10_per_second": {"r²SCAN+rVV10": -1.6, "HSE06-D3(BJ)": -2.4, "rev-vdW-DF2": -0.7, "RPBE": null, "ωB97M-V on a cluster": -4.4}, "spread_in_decades": 3.7}]}]}, "notes": ["A separate search over sites and conformers found no product of this equation alone that lies more than 0.05 eV below this path's."], "states": {"about": "All of these are r²SCAN+rVV10's, unless a key names another method. An atom's number is its place in the cell, and a bonded neighbour is any atom within about 1.3 times the sum of the covalent radii, which at a saddle can be a mere contact. Energies count from the surface before the step, with any arriving gas far away. An imaginary wavenumber is from DFT's curvature along a direction that the optimiser's model gave, so its size is roughly a lower limit. Stiff vibrations are the harmonic ones above 1300 cm⁻¹, of the atoms around the reacting bonds alone. A slab's gap and edges are those of the whole thin slab at its k-points, surface states and underside included, so they aren't the material's own. Those points omit Γ, so they can overstate even the slab's gap, and serve only to compare states. Where a molecule has no bound empty level, its LUMO is a state of its box. The dipole is the whole cell's, and is positive where its positive end is on top. Bader's charges are left out where their basins were doubtful, and on a slab with covalent bonds between like atoms, where their signs can mislead. Hirshfeld's are on another scale, and are usually several times smaller. ", "in_order": [{"state": "the surface before the step", "is": "a minimum", "lengths_Å": {"Ge72–Si46": 2.42}, "bonded_neighbours_Å": {"Si46": "Si45 2.35, Si37 2.35, Si43 2.35, Ge72 2.42", "Ge72": "Br75 2.32, Br74 2.32, Br73 2.32, Si46 2.42"}, "hirshfeld_charges_e": {"Si46": 0.02, "Ge72": 0.24}, "gap_eV": {"r²SCAN+rVV10": 1.43, "HSE06-D3(BJ)": 1.85}, "band_edges_from_the_vacuum_eV": {"r²SCAN+rVV10": {"highest_filled": -5.66, "lowest_empty": -4.23}, "HSE06-D3(BJ)": {"highest_filled": -5.91, "lowest_empty": -4.06}}, "dipole_e_Å": -0.38}, {"state": "the first arriving gas", "is": "a molecule of HF", "lengths_Å": {"F76–H77": 0.92}, "stiff_vibrations_per_cm": [4055], "bonded_neighbours_Å": {"F76": "H77 0.92", "H77": "F76 0.92"}, "hirshfeld_charges_e": {"F76": -0.22, "H77": 0.22}, "homo_lumo_gap_eV": {"r²SCAN+rVV10": 9.72, "HSE06-D3(BJ)": 10.73}}, {"state": "the second arriving gas", "is": "a molecule of H₂O", "lengths_Å": {"O78–H79": 0.96}, "stiff_vibrations_per_cm": [1629, 3778, 3882], "bonded_neighbours_Å": {"O78": "H79 0.96, H80 0.96", "H79": "O78 0.96"}, "hirshfeld_charges_e": {"O78": -0.31, "H79": 0.15}, "homo_lumo_gap_eV": {"r²SCAN+rVV10": 7.19, "HSE06-D3(BJ)": 7.95}}, {"state": "the adsorbed complex", "is": "a minimum off the path, the lowest that was found with the gas whole, which may lie at another site", "energy_eV": -0.86, "lengths_Å": {"O78–H77": 1.58, "F76–H77": 0.96, "O78–H79": 0.96, "H80–Br74": 2.55, "F76–H71": 2.49}, "stiff_vibrations_per_cm": [1630, 3229, 3673, 3790], "bonded_neighbours_Å": {"H71": "Si54 1.48", "Br74": "Ge72 2.34", "F76": "H77 0.96", "H77": "F76 0.96", "O78": "H79 0.96, H80 0.97", "H79": "O78 0.96", "H80": "O78 0.97"}, "hirshfeld_charges_e": {"H71": -0.07, "Br74": -0.05, "F76": -0.23, "H77": 0.12, "O78": -0.22, "H79": 0.15, "H80": 0.12}, "gap_eV": {"r²SCAN+rVV10": 1.42, "HSE06-D3(BJ)": 1.85}, "dipole_e_Å": -0.39}, {"state": "the path's start", "is": "a minimum", "energy_eV": -0.63, "lengths_Å": {"Ge72–F76": 2.69, "O78–H77": 1.47, "Si46–H79": 5.89, "F76–H77": 0.99, "O78–H79": 0.96, "Ge72–Si46": 2.47}}, {"state": "the saddle", "is": "a saddle", "energy_eV": 1.79, "lengths_Å": {"Ge72–F76": 1.85, "O78–H77": 0.99, "Si46–H79": 1.84, "F76–H77": 1.68, "O78–H79": 1.33, "Ge72–Si46": 3.0}, "angles_deg": {"H77–F76–Ge72": 99, "Si46–Ge72–F76": 82, "F76–H77–O78": 137, "H79–O78–H77": 94, "O78–H79–Si46": 147, "Ge72–Si46–H79": 48}, "imaginary_wavenumber_per_cm": 1141, "stiff_vibrations_per_cm": [1605, 3284, 3572], "bonded_neighbours_Å": {"Si46": "H79 1.84, Si43 2.35, Si37 2.37, Si45 2.40", "Ge72": "F76 1.85, Br74 2.31, Br75 2.37, Br73 2.39", "F76": "Ge72 1.85", "H77": "O78 0.99", "O78": "H80 0.98, H77 0.99", "H79": "Si46 1.84"}, "hirshfeld_charges_e": {"Si46": 0.01, "Ge72": 0.34, "F76": -0.21, "H77": 0.13, "O78": -0.13, "H79": 0.04}, "gap_eV": {"r²SCAN+rVV10": 0.81, "HSE06-D3(BJ)": 1.27}, "dipole_e_Å": -0.29}, {"state": "the path's end", "is": "a minimum", "energy_eV": -0.26, "lengths_Å": {"Ge72–F76": 1.73, "O78–H77": 0.96, "Si46–H79": 1.49, "F76–H77": 2.09, "O78–H79": 2.91, "Ge72–Si46": 4.84}, "stiff_vibrations_per_cm": [1612, 2183, 3749, 3852], "bonded_neighbours_Å": {"Si46": "H79 1.49, Si45 2.34, Si37 2.35, Si43 2.35", "Ge72": "F76 1.73, Br75 2.25, Br73 2.26, Br74 2.27", "F76": "Ge72 1.73", "H77": "O78 0.96", "O78": "H80 0.96, H77 0.96", "H79": "Si46 1.49"}, "hirshfeld_charges_e": {"Si46": 0.06, "Ge72": 0.42, "F76": -0.19, "H77": 0.11, "O78": -0.31, "H79": -0.08}, "gap_eV": {"r²SCAN+rVV10": 1.43, "HSE06-D3(BJ)": 1.85}, "dipole_e_Å": -0.07}, {"state": "the surface after the step", "is": "a minimum", "lengths_Å": {"Si46–H79": 1.5}, "stiff_vibrations_per_cm": [2145], "bonded_neighbours_Å": {"Si46": "H79 1.50, Si37 2.35, Si45 2.35, Si43 2.35", "H79": "Si46 1.50"}, "hirshfeld_charges_e": {"Si46": 0.06, "H79": -0.07}, "gap_eV": {"r²SCAN+rVV10": 1.43, "HSE06-D3(BJ)": 1.85}, "band_edges_from_the_vacuum_eV": {"r²SCAN+rVV10": {"highest_filled": -5.05, "lowest_empty": -3.62}, "HSE06-D3(BJ)": {"highest_filled": -5.27, "lowest_empty": -3.42}}, "dipole_e_Å": 0.0}, {"state": "the first leaving gas", "is": "a molecule of GeBr₃F", "lengths_Å": {"Ge72–F76": 1.72}, "bonded_neighbours_Å": {"Ge72": "F76 1.72, Br74 2.26, Br75 2.26, Br73 2.26", "F76": "Ge72 1.72"}, "hirshfeld_charges_e": {"Ge72": 0.41, "F76": -0.23}, "homo_lumo_gap_eV": {"r²SCAN+rVV10": 4.38, "HSE06-D3(BJ)": 5.29}}, {"state": "the second leaving gas", "is": "a molecule of H₂O", "lengths_Å": {"O78–H77": 0.96}, "stiff_vibrations_per_cm": [1629, 3779, 3883], "bonded_neighbours_Å": {"H77": "O78 0.96", "O78": "H77 0.96, H80 0.96"}, "hirshfeld_charges_e": {"H77": 0.15, "O78": -0.31}, "homo_lumo_gap_eV": {"r²SCAN+rVV10": 7.2, "HSE06-D3(BJ)": 7.95}}]}, "structures": {"about": "Positions in Å of the reacting groups and the atoms that hold them, with the vacuum along +z. The minima and saddles are r²SCAN+rVV10's. The slab is periodic in its plane, so two bonded atoms may be printed a cell apart.", "the path's start": "Si37 5.79 5.56 13.82; Si43 1.90 5.56 13.84; Si45 3.85 2.20 13.84; Si46 3.85 4.45 14.57; Ge72 3.99 4.54 17.03; Br73 5.90 5.64 17.82; Br74 2.32 5.70 18.17; Br75 4.26 2.48 18.15; F76 1.73 3.23 16.39; H77 1.34 2.83 17.22; O78 0.92 2.25 18.49; H79 0.62 1.34 18.38; H80 1.78 2.18 18.94", "the saddle": "Si37 5.78 5.53 13.89; Si43 1.90 5.57 13.80; Si45 3.84 2.24 13.84; Si46 3.80 4.49 14.68; Ge72 3.74 5.40 17.54; Br73 6.04 4.78 17.56; Br74 3.96 7.63 18.11; Br75 3.17 4.15 19.47; F76 1.95 5.63 17.14; H77 1.52 4.02 16.98; O78 1.96 3.17 16.72; H79 3.02 3.77 16.19; H80 2.27 2.79 17.56", "the path's end": "Si37 5.77 5.55 13.77; Si43 1.93 5.55 13.77; Si45 3.85 2.22 13.76; Si46 3.85 4.43 14.52; Ge72 3.76 6.49 18.89; Br73 5.71 5.46 18.38; Br74 3.88 8.73 18.51; Br75 3.03 6.02 20.97; F76 2.55 5.92 17.79; H77 2.30 3.85 17.82; O78 2.68 3.15 18.36; H79 3.85 4.40 16.01; H80 2.47 2.33 17.90"}, "run_times": ["relaxations with the learned potential PET-MAD and D3(BJ) (75 atoms): 36 s on 8 vCPUs (AMD EPYC).", "search for the step's paths with the learned potential PET-MAD and D3(BJ) (80 atoms): 3,139 s on 16 vCPUs (AMD EPYC).", "starts for a second search with the learned potential PET-MAD and D3(BJ) (80 atoms): 200 s on 8 vCPUs (AMD EPYC).", "searches for saddles and their ends with a learned potential, and not DFT (80 atoms): 299 s on one shared H100.", "single points on a second search's paths with the learned potential PET-MAD and D3(BJ) (80 atoms): 100 s on 4 vCPUs (AMD EPYC).", "search for the lowest product with the learned potential PET-MAD and D3(BJ), 2 runs (77 to 80 atoms): 84 to 131 s each on 16 vCPUs (AMD EPYC).", "first guesses at the step's saddles with the learned potential PET-MAD and D3(BJ) (77 atoms): 195 s on 16 vCPUs (AMD EPYC).", "relaxations with a learned potential, and not DFT (72 atoms): 4 s on one shared H100.", "checks of the proposed structures with the learned potential PET-MAD and D3(BJ) (77 atoms): 26 s on 8 vCPUs (AMD EPYC).", "single points of a molecule or a capped cluster in HSE06-D3(BJ), ωB97M-V, r²SCAN+rVV10, in a triple-zeta basis, in PySCF, 4 runs (17 to 22 atoms): 130 to 282 s each on 16 vCPUs (AMD EPYC).", "single points of a molecule or a capped cluster in HSE06-D3(BJ), ωB97M-V, r²SCAN+rVV10, in a triple-zeta basis, in PySCF, 5 runs (2 to 14 atoms): 9 to 86 s each on 8 vCPUs (AMD EPYC)."]}